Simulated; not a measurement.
{"formula": "MgRh2Zn2", "space_group": "C2/m", "property": "relaxed structure and formation energy", "method": {"name": "r²SCAN", "program": "dft", "known_error": "On alloys and other crystals with few anions or none in our tests, it missed measured formation enthalpies by 0.05 eV per atom and volumes by 1.5% on average. Its competing phases and elements may have used any of our builds. Put on one zero, their energies agreed within 0.13 meV per atom in nine of ten, but about one magnetic run in fifty ended in another state."}, "notes": ["A learned potential took the relaxation's first steps, and DFT finished it. No distortion of lower symmetry was looked for, except any that an order of spins or orbitals brings, so the crystal may be unstable against one.", "The hull is built from a list of measured and predicted phases of these elements, in the same method. Most of those were relaxed by a learned potential and then loosely by DFT, which in a few left the potential's cell as it was.", "In our tests the cohesive energies of 22 transition metals missed by 0.4 eV per atom on average, and a compound carries its elements' errors in proportion.", "The states at the Fermi level are averaged over about 0.1 eV.", "The formation energy is relative to hcp Mg, fcc Rh and hcp Zn.", "Our list of phases has no other structure of this formula, so none was compared."], "structure": {"cell": {"a": 8.341, "b": 4.017, "c": 5.942, "beta": 134.26}, "sites": [["Mg", "2a", 0, 0, 0], ["Rh", "4i", 0.4337, 0, 0.2234], ["Zn", "4i", 0.1943, 0, 0.622]], "relaxed_in": "r²SCAN", "before_relaxation": {"source": "a calculated one from the Alexandria database", "space_group": "C2/m", "cell": {"a": 8.476, "b": 4.041, "c": 6.039, "beta": 134.55}, "sites": [["Mg", "2a", 0, 0, 0], ["Rh", "4i", 0.4323, 0, 0.2228], ["Zn", "4i", 0.1951, 0, 0.6214]]}}, "values": {"formation_energy_eV_per_atom": -0.374, "energy_above_hull_meV_per_atom": 93, "cohesive_energy_eV_per_atom": 3.48, "band_gap_eV": 0.0, "states_at_fermi_level_per_eV_per_atom": 0.46, "unenhanced_sommerfeld_coefficient_mJ_per_K2_per_mol_of_atoms": 1.09, "density_g_per_cm3": 8.41, "volume_Å3_per_atom": 14.26, "magnetic_order": "none", "dimensions_of_bonding": 3, "is_polar": false, "nearest_neighbours_Å": {"Zn–Zn": 2.46, "Rh–Zn": 2.55, "Mg–Rh": 2.67}, "neighbours": {"Mg": "6 Rh (4 at 2.67 and 2 at 2.85 Å) and 6 Zn (4 at 2.75 and 2 at 2.82 Å) [cuboctahedron]", "Rh": "6 Zn at 2.55 to 2.72 Å, 3 Rh (1 at 2.64 and 2 at 3.02 Å) and 3 Mg (2 at 2.67 and 1 at 2.85 Å) [cuboctahedron]", "Zn": "3 Zn (1 at 2.46 and 2 at 2.98 Å), 6 Rh at 2.55 to 2.72 Å and 3 Mg (2 at 2.75 and 1 at 2.82 Å) [cuboctahedron]"}, "lowest_mixture_of_other_formulas": [{"formula": "MgRh5Zn6", "space_group": "Immm", "share_of_atoms": 0.693, "formation_energy_eV_per_atom": -0.472, "structure_is_from": "Alexandria"}, {"formula": "Mg6Rh5Zn", "space_group": "Immm", "share_of_atoms": 0.24, "formation_energy_eV_per_atom": -0.474, "structure_is_from": "Alexandria"}, {"formula": "Mg2RhZn3", "space_group": "R-3m", "share_of_atoms": 0.067, "formation_energy_eV_per_atom": -0.399, "structure_is_from": "Alexandria"}], "energy_above_that_mixture_meV_per_atom": 93}, "notes_on_the_results": {"notes": ["No lower state came from starting with parallel or opposed spins."]}, "run_times": {"relaxation_and_ground_state": ["The learned potential PET-MAD, first guess at the structure, which DFT may not use (5 atoms): 7 s on 4 vCPUs (AMD EPYC).", "r²SCAN single point, 8 runs (5 atoms): from 9 s (480 k-points, light settings) to 35 s (1,215 k-points) on 4 vCPUs (Intel Xeon), summing to 2.4 min.", "r²SCAN single point, 4 runs (10 atoms, 240 k-points, spin-polarised, light settings): 8 to 13 s each on 16 vCPUs (Intel Xeon), summing to 42 s.", "r²SCAN relaxation, 2 runs (5 atoms): 10 s (576 k-points, 7 steps) and 17 s (1,215 k-points, 4 steps) on 16 vCPUs (Intel Xeon).", "r²SCAN single point with band energies (5 atoms, 640 k-points, bands at 807 k-points): 10 s on 16 vCPUs (Intel Xeon).", "Together these used 31 vCPU-minutes."]}}